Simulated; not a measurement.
{"fragment": "Ni(CH3NC(CH3)NCH2)", "formula": "NiC4H8N2", "face": "NiSi(010)", "about": "Part of a network of reactions for the thermal atomic layer deposition of NiSi on itself. The slab was cut from the crystal at rev-vdW-DF2's lattice (a = 5.156, b = 3.364, c = 5.600 Å), and is 6.7 Å thick, with its lowest 40% of atoms held and Ni and Si outermost. In rev-vdW-DF2 its surface energy is 16% above that of the lowest face that was tried, (111), at chemical potentials midway between those of the film's equilibria with its two neighbouring solids. In rev-vdW-DF2's tests of this slab with Cl, CO and an adatom, a finer k-mesh than the energies' moved an energy of adsorption by up to 0.01 eV (0.9%), a wider cell (where the site was the same) by 0.05 eV (3.9%), and more held layers by 0.03 eV (2.3%), where the percentages are of those energies' mean size. Large adsorbates in the wide cell also shift the top atoms sideways, by up to 0.5 Å, which those tests don't cover. ", "method": "Plane-wave PAW DFT. rev-vdW-DF2 made the structures and vibrations, from starts that learned potentials proposed, and r²SCAN+rVV10, optB88-vdW and RPBE are single points on those structures. optB88-vdW is close kin to rev-vdW-DF2, so their agreement shows little, and RPBE has no dispersion, so it binds large fragments too weakly. A star marks what is adsorbed. Each fragment is alone in its cell on a clean face, where a film that grows is crowded and rough. Energies are electronic, with no zero-point energy unless they say so. The slab is Ni40Si40, with its lowest 32 atoms held, in a cell of 1.16 nm² by 25 Å, with a dipole correction. Its k-mesh is 2×2 shifted for structures and 3×3 shifted for energies, which are extrapolated from a Gaussian smearing of 0.2 eV. Each energy had a search for lower electronic states. rev-vdW-DF2's also tested for a magnet, and the other methods have spin only where it found one. Free molecules and solids were relaxed in rev-vdW-DF2 too, in cells and meshes of their own, and each method has one cutoff for them and the slab. Atoms count as bonded within 1.22 times the sum of their covalent radii plus 0.1 Å, and hollows of different stacking aren't told apart. Wavenumbers are with the slab held still, so by the reduced mass the stretch of a bond to one of its atoms is too low, by up to about half where that atom is much the lighter.", "search": "The learned potential PET-MAD relaxed 112 starts, which were made by docking it at random sites. It then tried 96 changes to the lowest. Another learned potential relaxed 144 more starts. DFT relaxed 3 of the proposed structures.", "known_errors": ["Against 9 binding energies of H, O and small molecules on Ru, Rh and Ir, derived from measurements, the mean absolute error was 0.33 eV (29% of the mean size) in rev-vdW-DF2, 0.49 (43%) in r²SCAN+rVV10, 0.33 (29%) in optB88-vdW and 0.29 (25%) in RPBE. In rev-vdW-DF2, all of them were too strong. RPBE's error is mostly that of NH₃ and two alkanes, which it binds too weakly or not at all. In rev-vdW-DF2, 7 differences between them of over 0.2 eV (0.61 on average) were 25% off, and 100% had the right sign. So rev-vdW-DF2 missed our pass mark (0.2 eV and 25%, with differences under 50% off and 85% right in sign). Trends between faces are barely tested. No measured case had a halogen, a precursor or a large ligand, or was on Mo or a compound.", "In all 26 whole reactions that were checked against tabulated enthalpies (of metal halides, carbonyls and RuO₄), all four methods put the way from the gaseous precursor to the film too far uphill, by a mean 1.6 to 1.9 eV a molecule (47% to 57% of the mean size). Their spread doesn't show this error, and how it's shared among the steps is unknown.", "A random 75 early fragments were searched again, about three times as hard and from another seed. In rev-vdW-DF2 that found a state over 0.1 eV lower (3% of a mean formation energy) in 6 of them, by at most 0.8 eV. The larger ones among them had had about 50 to 65 starts on PET-MAD, where later ones have 112."], "first_starts_that_became_something_else_on_PET-MAD": {"Ni* + CH3NC(CH3)NCH2*": 4}, "formation_energy_eV": {"reaction": "Ni(solid) + 4 CH4(g) + 2 NH3(g) → Ni(CH3NC(CH3)NCH2)* + 7 H2(g)", "rev-vdW-DF2": 1.92, "r²SCAN+rVV10": 2.2, "optB88-vdW": 1.86, "RPBE": 3.86, "range": "2.00 eV, 81% of their mean size (0.34 eV without RPBE)", "signs": "agree"}, "in_rev-vdW-DF2": {"bonded": "Ni to 4 Ni and 3 Si; C to 1 Si; N to 1 Si", "bonds_to_the_slab_Å": {"Ni1–Si(s)": [2.18, 2.25, 2.42], "Ni1–Ni(s)": [2.39, 2.66, 2.66, 2.69], "C2–Si(s)": [1.95], "N5–Si(s)": [1.82]}, "own_bonds_Å": {"C2–N5": 1.46, "N5–C6": 1.36, "C6–C7": 1.5, "Ni1–N11": 1.91, "C6–N11": 1.32, "N11–C12": 1.46}, "bader_charge_e": -1.38, "bader_charges_e": {"Ni1": -0.13, "C2": -0.29, "N5": -1.41, "C6": 1.02, "C7": 0.02, "N11": -1.1, "C12": 0.34}, "work_function_eV": {"clean": 5.01, "with_it": 3.88}, "d_band_centre_of_the_bonded_atoms_when_clean_eV": -2.02, "largest_move_of_a_slab_atom_Å": 0.21, "poses_and_their_eV_above_it_on_the_structures_mesh": [["Ni to 4 Ni and 3 Si; C to 1 Si; N to 1 Si", 0.0], ["Ni to 4 Ni and 3 Si; C to 1 Si; N to 1 Si; N to 1 Ni", 0.3], ["Ni to 3 Ni and 3 Si; C to 1 Si; N to 1 Si", 0.35]], "structure_Å": "Ni1 0.00 0.00 0.55; C2 -1.16 4.01 1.80; H3 -2.01 4.05 2.51; H4 -0.38 4.72 2.15; N5 -0.64 2.65 1.68; C6 -0.71 1.72 2.67; C7 -1.17 2.13 4.04; H8 -0.80 3.14 4.28; H9 -2.27 2.16 4.07; H10 -0.83 1.43 4.80; N11 -0.37 0.48 2.36; C12 -0.40 -0.57 3.38; H13 0.28 -0.34 4.22; H14 -0.05 -1.51 2.92; H15 -1.41 -0.73 3.77; Si(s) 1.06 0.12 -1.62; Ni(s) -0.53 -1.50 -1.59; Ni(s) -1.15 1.08 -1.59; Si(s) 0.17 2.20 0.12; Si(s) -2.04 -0.52 -0.04; Ni(s) 1.79 -1.46 -0.05; Ni(s) 2.34 1.15 -0.12; Si(s) -1.86 4.59 0.09"}, "run_times": ["a search for a fragment's poses with the learned potential PET-MAD (95 atoms): 1,220 s on 16 vCPUs (Intel Xeon).", "relaxations with a learned potential, and not DFT (95 atoms): 30 s on one shared H100.", "rev-vdW-DF2 relaxation of a slab, 4 runs (80 to 95 atoms): 40 to 285 s each on 16 vCPUs (AMD EPYC, Intel Xeon).", "rev-vdW-DF2 single point on a slab, with a search for lower electronic states, 3 runs (80 to 95 atoms): 38 to 545 s each on 16 vCPUs (Intel Xeon).", "r²SCAN+rVV10 single point on a slab, with a search for lower electronic states, 2 runs (80 to 95 atoms): 326 to 477 s each on 16 vCPUs (Intel Xeon).", "optB88-vdW single point on a slab, with a search for lower electronic states, 2 runs (80 to 95 atoms): 35 to 45 s each on 16 vCPUs (AMD EPYC).", "RPBE single point on a slab, with a search for lower electronic states, 2 runs (80 to 95 atoms): 28 to 64 s each on 16 vCPUs (AMD EPYC).", "rev-vdW-DF2 force constants of an adsorbate by finite differences in the DFT code, 3 runs (95 atoms): 386 to 1,335 s each on 16 vCPUs (AMD EPYC, Intel Xeon)."]}